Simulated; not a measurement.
{"formula": "Sc2ZrZn2", "space_group": "Cmcm", "property": "orbital make-up of the electronic states", "method": {"name": "r²SCAN, with Löwdin's projections of the states", "program": "our DFT code", "known_error": "In our tests on 61 crystals, our DFT code and VASP agreed within 0.05 eV on a centre and 1 point on a share nine times in ten, but another choice of orbitals often changes a share by 10 to 60% of itself, and typically moves a centre by 0.1 eV, or by 0.3 for an early metal's d and 0.7 for a metal's p."}, "notes": ["Our DFT code projects the states on free atoms' orbitals, made orthogonal by Löwdin's method, and our own script averages over energy, so counts and shares are approximate.", "A shell's centre is the mean energy of the middle 80% of its filled states, over all its element's atoms, and its marks are the means around their 10% and 90% points. Its count includes its share of the bonds, so a formally empty shell has one too.", "In our tests against measurement (in arXiv:1505.05245 and arXiv:2007.11150), r²SCAN put the d states of Zn and Cd 1.6 to 3.2 eV too high.", "Energies are from the Fermi level, and states are counted down to −17 eV. A shell may have gaps between its marks, so its centre is a mean and needn't be a level. Weight in a distant band can pull a mark far out, and the centre too.", "Densities of states are of both spins, and are converged to about 5%, except beside narrow peaks and in dips. Those at the Fermi level are averaged over about 0.1 eV, so beside a steep edge they take in its tail.", "The rest of the states lies in shells that aren't named, such as most elements' outer s, or in no orbital, as between the atoms. Most metals' empty p shells aren't projected on, so their neighbours' counts and shares take in part of that weight.", "The d shell of Sc is wide enough to take in part of the neighbours' states, so its weight in the filled states and at the Fermi level can be too high."], "caution": "The crystal's structure or ground state is in some doubt; see the notes after the results.", "values": {"filled_shells": {"Sc 3d": {"electrons_per_atom": 2.1, "centre_eV": -1.29, "lower_mark_eV": -3.9, "upper_mark_eV": -0.2}, "Zr 4d": {"electrons_per_atom": 3.4, "centre_eV": -1.4, "lower_mark_eV": -4.2, "upper_mark_eV": -0.3}, "Zn 3d": {"electrons_per_atom": 9.9, "centre_eV": -7.21, "lower_mark_eV": -7.3, "upper_mark_eV": -7.0}}, "states_at_the_fermi_level_per_eV_per_atom": 0.87, "mean_states_per_eV_per_atom_in_ranges_from_the_fermi_level": {"−1.5 to 0 eV": 0.83, "−0.3 to 0 eV": 0.76, "0 to 0.3 eV": 0.89, "0 to 1.5 eV": 0.88}, "shares_at_the_fermi_level_percent": {"Sc 3d": 48, "Zr 4d": 30, "Zn 3d": 1, "the rest": 21}, "states_at_the_fermi_level_per_eV_per_atom_of_its_element": {"Sc 3d": 1.05, "Zr 4d": 1.3, "Zn 3d": 0.021}}, "structure": {"cell": {"a": 3.337, "b": 24.52, "c": 4.764}, "sites": [["Sc", "4c", 0, 0.0466, 0.25], ["Sc", "4c", 0, 0.2353, 0.25], ["Zr", "4c", 0, 0.8531, 0.25], ["Zn", "4c", 0, 0.4506, 0.25], ["Zn", "4c", 0, 0.6417, 0.25]], "relaxed_in": "r²SCAN", "starting_structure": "a calculated one from the Alexandria database"}, "ground_state": {"method": "r²SCAN", "program": "our DFT code", "energy_above_hull_meV_per_atom": 53, "magnetic_order": "ferromagnetic", "kind_of_order_is_decided_in_this_method": false}, "notes_on_the_results": {"notes": ["Within 1.5 eV of the Fermi level the density of states, per eV and atom and averaged over about 0.1 eV, is highest (1.53) at +1.40 eV. Within 1.5 eV of the Fermi level it is lowest (0.46) at +0.70 eV.", "The remaining notes are on the crystal's structure and ground state.", "The magnetic order is undecided, since the lowest states are too close to rank with confidence. DFT often gives a metal weak moments that the real one lacks, so this one's may not be real."]}, "run_times": {"this_property": ["Our DFT code, r²SCAN single point with density of states (10 atoms, 968 k-points, 5,600-point k-mesh for the density of states, spin-polarised): 2.6 min on 16 vCPUs (AMD EPYC)."]}}